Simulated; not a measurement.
{"formula": "Mn3Sn", "space_group": "Pm-3n", "property": "plasma frequency and Fermi velocity", "method": {"name": "r²SCAN", "program": "The DFT code and BoltzTraP2 26.3.1", "known_error": "In our tests on 28 metals, its plasma frequencies missed the measured ones by 13% in the median and were mostly too high, most of all in the magnets Fe and FeSn, at 1.7 and 2.6 times the measured."}, "notes": ["BoltzTraP2 interpolated the bands from 955 irreducible k-points. The sums over the Fermi surface are at 300 K, without spin–orbit coupling, averaged over magnetic domains. The plasma frequency is Drude's, unscreened. All electrons are taken to have one mean free path λ, which isn't calculated. Correlations that make electrons heavier are left out.", "These are the figures of the magnetic order that is given, and can change much with that order.", "The remaining notes are on the crystal's structure and ground state.", "r²SCAN can give a metal moments that are too large, or that the real one lacks, and can choose the wrong order.", "r²SCAN's large moments on Mn made several metals' volumes over 5% too large in our tests."], "caution": "The crystal's structure or ground state is in some doubt; see the notes after the results.", "structure": {"cell": {"a": 5.118}, "sites": [["Mn", "6c", 0.25, 0, 0.5], ["Sn", "2a", 0, 0, 0]], "relaxed_in": "r²SCAN", "starting_structure": "a calculated one from the Alexandria database"}, "values": {"plasma_frequency_eV": 3.48, "rms_fermi_velocity_1e5_m_per_s": 3.49, "resistivity_times_mean_free_path_1e-16_ohm_m2": 16.9, "spin_polarisation_of_current_percent": 15}, "ground_state": {"method": "r²SCAN", "program": "dft", "energy_above_hull_meV_per_atom": 51, "magnetic_order": "ferrimagnetic"}, "notes_on_the_results": {"notes": ["The mean plasma frequency is 2.64 eV for the majority spin and 2.27 eV for the minority spin, which add in squares. In these sums the two spins have 0.16 and 0.48 states per eV and atom, with root-mean-square velocities of 5.34 and 2.62 × 10⁵ m/s. With one relaxation time, the current's spin polarisation is 15%, in favour of the majority spin.", "The remaining notes are on the crystal's structure and ground state.", "The crystal lies 51 meV per atom above another structure of this formula, one built by analogy with a form of Ni₃Sn, in space group Pm-3m.", "Another structure of this formula, a measured one (COD 1522909) in space group P6_3/mmc, lies 34 meV per atom below the crystal.", "In its magnetic order, a distortion strains the crystal by up to 0.9% and shifts atoms by up to 0.03 Å, which is averaged out in the structure that is given."]}, "run_times": {"this_property": ["r²SCAN single point with band energies, 8 runs (8 atoms, 686 k-points, spin-polarised): from 16 s (bands at 150 k-points) to 46 s (bands at 364 k-points) on 16 vCPUs (Intel Xeon), summing to 4.2 min.", "BoltzTraP2, band interpolation and Boltzmann transport, 4 runs (8 atoms, 11 bands): from 6 s (70 irreducible k-points) to 13 s (955 irreducible k-points) on 4 vCPUs (Intel Xeon), summing to 32 s.", "Together these used 69 vCPU-minutes."]}}